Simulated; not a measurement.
{"material": "I4/mmm NbGa₃(001) on Fm-3m ThP(100)", "family": "joints between two conductors", "design": {"substrate": "ThP", "film": "NbGa3", "fit": 1}, "method": "One abrupt interface between two stoichiometric slabs in vacuum, at 0 K, with the film strained to the substrate. Indices are on the axes of each space group's standard setting. Each crystal was relaxed beforehand in r²SCAN+rVV10 in VASP. The learned potential PET-MAD ranked its faces and endings, and with D3 chose the arrangement, and but for magnetic metals and some other magnets set the film's thinning and inner displacements and each slab's far face, which DFT holds as they are. r²SCAN+rVV10 in our DFT code (PAW, 480 eV, dipole correction) relaxed up to 6 Å on each side of the interface, and the same atoms of each slab alone, for up to three pairs of endings. The values are those of the pair with the highest work of separation less the cost of its two cuts, which is the potential's less what the bare slabs gain in DFT.", "check_against_measurements": {"summary": "The works were compared with published values for 30 pairs. The 6 pairs of solid elements, whose values rest on estimated surface energies, were 0.27 J/m² off (root mean square), but the 24 of a metal on a carbide, nitride or boride, mostly measured as liquid drops and then raised by 28% (the median by which the solid metals' calculated surface energies exceed their liquids' measured surface tensions), were 1.3 J/m² too high on average, and their differences hardly beat predicting none (1.15 against 1.26 J/m²). The work functions of 41 faces, nearly all of elements, were 0.31 eV off, and 0.11 eV too low on average. Works between other compounds, and the distance, are unchecked. About a fifth of the library was added after this comparison: most of its magnets, ordered alloys and semimetals, every crystal of over 24 atoms, and those with Pr, Nd or a noble gas.", "properties": {"work of separation": {"bar": "missed, with an error in a change of 1.18 J/m², against a bar of 0.45 and 1.44 for predicting no change", "least_change_taken_as_resolved": "1.45 J/m²"}, "contact potential": {"bar": "missed, with an error in a change of 0.41 eV, against a bar of 0.30 and 0.82 for predicting no change", "least_change_taken_as_resolved": "0.45 eV"}}}, "warnings": ["Nothing tests how far the two crystals would react in time, or whether this interface could be grown. Other faces, endings or oxygen contents can give very different values."], "substrate": {"formula": "ThP", "space_group": "Fm-3m", "lattice_lengths_A": [5.854, 5.854, 5.854], "face": "(100)", "cells_in_the_ending": 1, "outer_planes_before_relaxing": "ThP, ThP at 2.9 Å", "on_the_relaxed_bare_face": "each element's outermost atom lies at a depth of 0.0 Å for P and 0.2 Å for Th", "bare_work_function_eV": 2.92}, "film": {"formula": "NbGa3", "space_group": "I4/mmm", "lattice_lengths_A": [3.779, 3.779, 8.69], "face": "(001)", "cells_in_the_ending": 1, "outer_planes_before_relaxing": "NbGa, Ga₂ at 2.2 Å", "on_the_relaxed_bare_face": "each element's outermost atom lies at a depth of 0.0 Å for Ga and 0.5 Å for Nb", "note": "The lattice lengths are the unstrained crystal's, and the bare levels the strained film's.", "bare_work_function_eV": 4.38}, "fit": "5 cells of NbGa₃(001) on 4 of ThP(100), with [2-10] along [011], in 68.5 Å² and 92 atoms; the film is strained by −2.0% and −2.0% in the plane and +1.1% along its normal", "values": {"work_of_separation_J_per_m2": 1.71, "shortest_distance_across_A": 2.71, "contact_potential_eV": 1.46}, "standard_errors": {"contact_potential_eV": 0.08, "shortest_distance_across_A": 0.16}, "definitions": {"work_of_separation_J_per_m2": "The energy to part the interface into two relaxed slabs, with the film still strained.", "shortest_distance_across_A": "The shortest distance between an atom of the substrate and one of the film.", "contact_potential_eV": "The film's work function less the substrate's, on the bare faces that join.", "standard_errors": "Rough allowances for tied endings, a field in a slab, charge in r²SCAN's bands or a semimetal's gap on the k-mesh. They aren't statistical, and leave out the method's own error."}, "search": ["the learned potential PET-MAD, with D3's dispersion, relaxed 32 placings of 2 pairs of endings, and has a work of separation of 2.25 J/m² for this one", "ThP ends, before relaxing and in one cell of its face, in ThP, ThP at 2.9 Å", "NbGa₃ ends, before relaxing and in one cell of its face, in NbGa, Ga₂ at 2.2 Å"], "other_endings": ["in the same DFT with NbGa₃ ending in Ga₂, NbGa at 2.2 Å, which ranks 0.01 J/m² behind: contact potential +1.63 eV and work of separation 1.71 J/m², with a bare work function of 4.55 eV for NbGa₃ and Ga–Th nearest across (its joined cell's furthest atom, of Ga, moved 0.23 Å)", "another pair of endings ties with the first, in this ranking or in the potential's alone, so its values could have come first"], "bonding": "shortest distance across 2.71 Å (Ga–P, the film's atom first); contacts within 1.17 times their covalent radii and 0.7 Å of both atoms' shortest: Nb–Th 7.3 per nm² at 2.74–3.42 Å, Nb–P 5.8 per nm² at 2.90 Å, Ga–Th 13.1 per nm² at 2.90–3.39 Å", "structure": {"cell_A": [[8.279, 0.0, 0.0], [0.0, 8.279, 0.0], [0.0, 0.0, 35.84]], "symbols": "Th P Th P Th P Th P Th P Th P Th P Th P Th P Th P Th P Th P Th P Th P Th P Th P Ga Ga Nb Ga Ga Ga Nb Ga Ga Ga Nb Ga Ga Ga Nb Ga Ga Ga Nb Ga Ga Ga Nb Ga Ga Ga Nb Ga Ga Ga Nb Ga Ga Ga Nb Ga Ga Ga Nb Ga Ga Ga Nb Ga Ga Ga Nb Ga Ga Ga Nb Ga Ga Ga Nb Ga Ga Ga Nb Ga", "substrate_atoms": 32, "positions_from_the_learned_potential_A": [[2.08, 2.07, 6.84], [0.01, 8.28, 6.63], [0.0, 0.0, 9.62], [2.07, 2.07, 9.61], [2.08, 2.07, 12.54], [8.28, 0.0, 12.47], [8.27, 8.28, 15.29], [2.08, 2.14, 15.54], [2.08, 6.21, 6.84], [0.01, 4.14, 6.63], [0.0, 4.14, 9.62], [2.07, 6.21, 9.61], [2.07, 6.22, 12.53], [8.28, 4.14, 12.51], [8.28, 4.14, 15.36], [1.99, 6.23, 15.53], [6.22, 2.07, 6.84], [4.15, 8.28, 6.63], [4.14, 0.0, 9.62], [6.21, 2.07, 9.61], [6.21, 2.06, 12.54], [4.14, 0.0, 12.59], [4.14, 0.0, 15.5], [6.28, 2.06, 15.54], [6.22, 6.21, 6.84], [4.15, 4.14, 6.63], [4.14, 4.14, 9.62], [6.21, 6.21, 9.61], [6.2, 6.21, 12.54], [4.14, 4.14, 12.47], [4.14, 4.14, 15.29], [6.19, 6.13, 15.54], [0.81, 2.49, 29.21], [6.6, 3.32, 29.2], [7.44, 1.66, 26.81], [8.26, 4.15, 27.03], [6.61, 3.32, 24.69], [0.81, 2.49, 24.69], [8.27, 4.15, 22.49], [7.43, 1.66, 22.46], [0.82, 2.47, 20.27], [6.58, 3.31, 20.27], [0.88, 6.61, 18.09], [8.27, 4.15, 18.25], [2.46, 7.46, 29.21], [8.26, 0.01, 29.2], [0.81, 6.63, 26.81], [1.64, 0.83, 27.03], [8.26, 0.0, 24.69], [2.47, 7.46, 24.69], [1.63, 0.84, 22.5], [0.82, 6.63, 22.46], [2.44, 7.46, 20.31], [8.27, 0.01, 20.22], [2.45, 3.26, 18.09], [1.67, 0.82, 17.78], [5.78, 0.83, 29.21], [3.29, 1.67, 29.2], [4.12, 0.01, 26.81], [4.95, 2.49, 27.03], [3.29, 1.66, 24.69], [5.78, 0.83, 24.69], [4.96, 2.5, 22.5], [4.13, 0.01, 22.48], [5.81, 0.83, 20.31], [3.3, 1.69, 20.31], [5.81, 5.04, 18.09], [4.94, 2.47, 17.79], [7.43, 5.8, 29.21], [4.95, 6.63, 29.2], [5.78, 4.97, 26.81], [6.61, 7.46, 27.03], [4.95, 6.63, 24.69], [7.43, 5.8, 24.69], [6.62, 7.45, 22.5], [5.78, 4.98, 22.46], [7.43, 5.83, 20.27], [4.96, 6.6, 20.31], [7.38, 1.68, 18.09], [6.59, 7.48, 17.79], [4.12, 4.15, 29.21], [1.64, 4.98, 29.2], [2.47, 3.32, 26.81], [3.3, 5.8, 27.03], [1.64, 4.97, 24.69], [4.12, 4.14, 24.69], [3.29, 5.79, 22.5], [2.47, 3.31, 22.46], [4.13, 4.15, 20.22], [1.67, 4.98, 20.27], [4.13, 0.01, 18.4], [3.32, 5.83, 17.78]], "relaxed_positions_A": [[2.08, 2.07, 6.84], [0.01, 8.28, 6.63], [0.0, 0.0, 9.62], [2.07, 2.07, 9.61], [2.07, 2.08, 12.5], [8.28, 0.0, 12.47], [8.28, 8.28, 15.29], [2.1, 2.15, 15.48], [2.08, 6.21, 6.84], [0.01, 4.14, 6.63], [0.0, 4.14, 9.62], [2.07, 6.21, 9.61], [2.06, 6.21, 12.5], [8.28, 4.14, 12.54], [8.28, 4.14, 15.41], [1.99, 6.24, 15.48], [6.22, 2.07, 6.84], [4.15, 8.28, 6.63], [4.14, 0.0, 9.62], [6.21, 2.07, 9.61], [6.22, 2.07, 12.5], [4.14, 0.0, 12.72], [4.14, 0.0, 15.65], [6.28, 2.04, 15.48], [6.22, 6.21, 6.84], [4.15, 4.14, 6.63], [4.14, 4.14, 9.62], [6.21, 6.21, 9.61], [6.21, 6.2, 12.5], [4.14, 4.14, 12.47], [4.14, 4.14, 15.29], [6.18, 6.14, 15.48], [0.82, 2.49, 29.29], [6.61, 3.32, 29.27], [7.45, 1.66, 26.89], [8.27, 4.15, 27.11], [6.62, 3.32, 24.77], [0.82, 2.49, 24.77], [8.27, 4.14, 22.55], [7.44, 1.66, 22.54], [0.83, 2.45, 20.31], [6.58, 3.31, 20.31], [0.9, 6.62, 18.14], [8.28, 4.14, 18.31], [2.48, 7.46, 29.29], [8.27, 0.01, 29.27], [0.82, 6.63, 26.89], [1.65, 0.83, 27.11], [8.27, 0.0, 24.77], [2.48, 7.46, 24.77], [1.64, 0.83, 22.54], [0.82, 6.63, 22.54], [2.45, 7.46, 20.33], [8.28, 0.0, 20.26], [2.47, 3.24, 18.14], [1.65, 0.82, 17.8], [5.79, 0.83, 29.29], [3.3, 1.67, 29.27], [4.14, 0.01, 26.89], [4.96, 2.49, 27.11], [3.31, 1.66, 24.77], [5.79, 0.83, 24.77], [4.96, 2.5, 22.54], [4.13, 0.0, 22.55], [5.82, 0.83, 20.34], [3.31, 1.69, 20.34], [5.8, 5.05, 18.14], [4.95, 2.49, 17.8], [7.44, 5.8, 29.29], [4.96, 6.63, 29.27], [5.79, 4.97, 26.89], [6.62, 7.46, 27.11], [4.96, 6.63, 24.77], [7.45, 5.8, 24.77], [6.63, 7.46, 22.54], [5.79, 4.97, 22.54], [7.44, 5.83, 20.31], [4.96, 6.6, 20.33], [7.37, 1.67, 18.14], [6.63, 7.47, 17.8], [4.13, 4.15, 29.29], [1.65, 4.98, 29.27], [2.48, 3.32, 26.89], [3.31, 5.8, 27.11], [1.65, 4.97, 24.77], [4.13, 4.14, 24.77], [3.31, 5.79, 22.54], [2.48, 3.31, 22.54], [4.14, 4.14, 20.26], [1.69, 4.98, 20.31], [4.14, 0.0, 18.39], [3.32, 5.79, 17.8]], "largest_force_eV_per_A": 0.039}, "run_times": ["structure search with the learned potential PET-MAD and D3 (92 atoms): 131 s on 16 vCPUs (AMD EPYC).", "r²SCAN+rVV10 relaxation of a slab in our DFT code, 5 runs (32 to 92 atoms): 35 to 237 s each on 16 vCPUs (AMD EPYC).", "r²SCAN+rVV10 single point of a slab in our DFT code, 5 runs (32 to 92 atoms): 20 to 153 s each on 16 vCPUs (AMD EPYC)."]}